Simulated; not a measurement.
{"formula": "ZnInGaO4", "space_group": "R3m", "property": "a dopant's or impurity's charge states, levels and formation energy", "of": {"defect": "Mg on Ga's site"}, "series": ["Guests on Ga's site in ZnInGaO4 (R3m)", "Mg on Ga's site in different crystals"], "results": {"r²SCAN": {"method": {"name": "r²SCAN supercell at one k-point, searched from several starting structures in PBEsol, corrected for its size, and set against HSE06's band edges, with the energies of the states that are stable or nearly so from a larger supercell of 175 atoms", "program": "VASP 6.6.1 for the supercells and the alignment of the band edges, and our DFT code for the host's permittivities, gap in HSE06 and competing phases, with our own scripts for the search, the relaxations and the size correction", "known_error": "As it's run here, 23 levels of single acceptors were 0.20 eV from measured ones on average, or 48% of their mean depth, and mostly too deep. It gave no value for 1 more, which may be the harder ones. The tests of the method as it's run here weren't blind: the calculation, and our rules for which values count, were refined after results on those cases had been seen, though nothing was fitted to them. With earlier builds and no larger supercell, a blind test missed our pass mark on 15 acceptors, whose depths were 0.20 eV from measured ones on average (75% of the mean depth), and mostly too large. Localised holes have come out as much as 0.8 eV too deep, which for Zn in Ga₂O₃ was 108% of the measured depth. Formation energies were checked only for 8 interstitial 3d metals in Si, and were 0.43 eV (16%) from measured ones on average, and mostly too low.", "formation_energies": "They are VASP's, all raised by 0.12 eV, which is our DFT code's difference from it on single points at a charge of −1, each with its own elements. That is because VASP's PAW files here are lighter."}, "values": {"host_band_gap_in_HSE06_eV": 3.03, "stable_charges": [0, -1], "further_charges_may_be_stable": true, "transition_levels": [{"charges": "0/-1", "rests_on": "the carrier's orbital in the distorted cell without it, which avoids self-interaction", "above_valence_band_eV": 0.83, "below_conduction_band_eV": 2.19, "kind": "hole localised at the defect"}], "formation_energy_with_fermi_level_at_valence_band_top_eV": {"+1": 1.55, "0": 1.49, "-1": 2.33}, "formation_energy_with_fermi_level_in_mid_gap_eV": 0.81, "growth_for_these_energies": {"favours_the_defect": "most", "chemical_potentials_from_elements_at_0_K_eV": {"Mg": -4.85, "Ga": -3.76}, "in_equilibrium_with": ["the phases into which the crystal would decompose, in its place", "O₂ gas at 1000 K and 1 bar", "solid ZnO from the Materials Project", "solid ZnGa₂O₄ from the Materials Project", "solid MgO from the Materials Project"]}, "unpaired_electrons": {"0": 1, "-1": 0}}, "bader_charges": {"method": "Bader's partition of r²SCAN's density in our DFT code, on VASP's structures and spins, in units of e. They are usually much smaller than formal charges.", "by_the_cell's_charge": {"−1": {"guest": 1.75, "atom_that_it_replaces": 1.99, "nearest_neighbours": [{"element": "O", "count": 5, "mean_charge": -1.4, "in_the_perfect_crystal": -1.33}]}}}, "second_code": {"method": "Our DFT code repeated the stable states in r²SCAN as single points on VASP's structures and spins, with its own PAW files and its own energies of the elements. It then searched each for a lower electronic state, with the spin free and the atoms held. The structures, the band edges, any change in a larger supercell and any hydrogen-like estimate are taken from the first calculation, so those aren't checked. For a localised carrier only the closed shell at its structure was repeated, since its energy is taken from that.", "levels_above_valence_band": {"(0/−1)": {"VASP_eV": 0.83, "dft_eV": 0.81, "difference_as_percent_of_the_gap": -0.7}}, "formation_energy_from_the_elements_in_mid_gap": {"VASP_eV": -0.39, "dft_eV": -0.27, "difference_as_percent": 29.8}, "search_by_charge": {"−1": "It found no state more than 0.05 eV lower."}}}, "HSE06": {"method": {"name": "HSE06 supercell at one k-point, with the atoms relaxed from where r²SCAN left them after a search in PBEsol, and corrected for its size, with r²SCAN's changes of energy in a larger supercell of 175 atoms", "program": "Our DFT code, after the semilocal runs in VASP 6.6.1, with our own scripts for the search, the relaxations and the size correction", "known_error": "As it's run here, 22 levels of single acceptors were 0.12 eV from measured ones on average, or 29% of their mean depth. It gave no value for 2 more, which may be the harder ones. The tests of the method as it's run here weren't blind: the calculation, and our rules for which values count, were refined after results on those cases had been seen, though nothing was fitted to them. It usually binds a localised hole less deeply than the study in r²SCAN does."}, "values": {"host_band_gap_eV": 3.06, "stable_charges": [1, 0, -1], "further_charges_may_be_stable": true, "transition_levels": [{"charges": "+1/0", "above_valence_band_eV": 0.44, "below_conduction_band_eV": 2.62}, {"charges": "0/-1", "above_valence_band_eV": 0.59, "below_conduction_band_eV": 2.47}], "capture_of_a_carrier": {"charge_before": 0, "captures": "electron", "zero_phonon_line_eV": 2.47, "relaxation_energy_eV": 1.44, "mean_phonon_energy_meV": 42, "huang_rhys_factor": 34.2, "classical_barrier_to_nonradiative_capture_eV": 0.19, "emission_peak_if_radiative_eV": 1.03, "emission_width_at_300_K_eV": 0.71}}}, "DD-RSH-CAM": {"method": {"name": "DD-RSH-CAM supercell at one k-point, with the atoms relaxed from where r²SCAN left them after a search in PBEsol, and from its own state with a further hole, and corrected for its size, with r²SCAN's changes of energy in a larger supercell of 175 atoms", "program": "Our DFT code, after the semilocal runs in VASP 6.6.1, with our own scripts for the search, the relaxations and the size correction", "known_error": "As it's run here, 20 levels of single acceptors were 0.53 eV from measured ones on average, or 122% of their mean depth, and mostly too deep. We count that as a miss. It gave no value for 4 more, which may be the harder ones. The tests of the method as it's run here weren't blind: the calculation, and our rules for which values count, were refined after results on those cases had been seen, though nothing was fitted to them. Localised holes have come out over 1 eV too deep, which for Li in MgO is over 150% of the measured depth."}, "values": {"host_band_gap_eV": 4.49, "stable_charges": [1, 0, -1], "further_charges_may_be_stable": true, "transition_levels": [{"charges": "+1/0", "above_valence_band_eV": 1.33, "below_conduction_band_eV": 3.16}, {"charges": "0/-1", "above_valence_band_eV": 1.94, "below_conduction_band_eV": 2.54}], "capture_of_a_carrier": {"charge_before": 0, "captures": "electron", "zero_phonon_line_eV": 2.54, "relaxation_energy_eV": 1.53, "mean_phonon_energy_meV": 43, "huang_rhys_factor": 35.8, "classical_barrier_to_nonradiative_capture_eV": 0.17, "emission_peak_if_radiative_eV": 1.02, "emission_width_at_300_K_eV": 0.73}}}}, "agreement": "The functionals r²SCAN, HSE06 and DD-RSH-CAM agree that this defect can turn negative (an acceptor level), but not on whether it can also turn positive (a donor level): in r²SCAN it is stable at a charge of 0 and −1; in HSE06 and DD-RSH-CAM at +1, 0 and −1. A level counts here however deep it is, and needn't dope the crystal. Further charges may be stable in each. Of the levels that can be compared, (0/−1) differs most: r²SCAN, HSE06 and DD-RSH-CAM put it 27%, 19% and 43% of the way up their gaps, and differ by 24% of the gap. These results aren't independent: the hybrids start from r²SCAN's structures and spins, from each other's, or from their own with a further hole, and try no other charge, and r²SCAN takes HSE06's band edges.", "formation_energy_from_the_elements_in_mid_gap": {"about": "The guest comes from its element at 0 K, and any atom that it replaces returns to its own, so no compound limits their chemical potentials. The Fermi level is in the middle of HSE06's gap, and each method has its own lowest charge there. The elements have r²SCAN's structures and magnetic orders in each method, but for weak moments and moves worth under 0.05 eV, and any change that r²SCAN found in a larger supercell is added in each, unless the notes on HSE06 say otherwise. Unless it's noted otherwise, the r²SCAN and rev-vdW-DF2 values are VASP's, shifted by our DFT code's difference from it on single points in r²SCAN. The HSE06 value comes from the same code and supercells as its levels, with no dispersion forces. The rev-vdW-DF2 value comes from single points in VASP on r²SCAN's structures and spins, at each charge within 0.5 eV of the lowest in r²SCAN. HSE06's and rev-vdW-DF2's formation energies haven't been checked against measurements.", "r²SCAN": {"program": "VASP, shifted towards our DFT code", "charge": -1, "energy_eV": -0.27}, "HSE06": {"program": "our DFT code", "charge": -1, "energy_eV": -0.12, "by_charge_with_fermi_level_at_valence_band_top_eV": {"+1": 0.38, "0": 0.82, "−1": 1.4}}, "rev-vdW-DF2": {"program": "VASP, shifted towards our DFT code", "charge": -1, "energy_eV": -0.35}, "agreement": {"on_the_sign": "they agree", "spread_eV": 0.23, "spread_as_percent_of_the_mean_size": 93}}, "explaining_quantities": {"about": "These are for the first supercell, and the charges that came out stable, except those whose energy is only an estimate. Each functional relaxes from the last one's structure, and stops once it's predicted to gain under 8 meV more (16 in r²SCAN, after its first step), so distances may be a few hundredths of an Å off its own minimum, or still the last one's. One k-point can split bonds that should be equal, by as much as 6% for a soft centre in a narrow gap, and so a splitting of that size doesn't show a real distortion. A guest's move off its site may be false too. Orbitals are Kohn–Sham ones at the supercell's one k-point, which misses the band edges, and count from that functional's own valence-band top with no correction for the cell's charge, so they aren't transition levels. The nearest atoms needn't all be bonded.", "host_band_edges_on_r²SCAN's_structure_with_the_mean_potentials_aligned": {"r²SCAN": {"valence_band_top_eV": 0.0, "conduction_band_bottom_eV": 1.76}, "HSE06": {"valence_band_top_eV": -0.96, "conduction_band_bottom_eV": 2.07}}, "host_static_permittivity_in_r²SCAN_principal_values": [9.4, 9.4, 13.0], "r²SCAN": {"moments_and_shares": "within VASP's atomic spheres", "nearest_atoms_of_the_replaced_atom_Å": {"O": [1.91, 1.91, 1.91, 1.95, 1.97]}, "by_charge": {"0": {"nearest_atoms_Å": {"O": [1.96, 1.96, 1.99, 2.01, 2.1]}, "guest_off_its_site_Å": 0.03, "largest_move_of_a_host_atom_Å": 0.24, "percent_of_the_trapped_carrier_on_the_guest": 0}, "-1": {"nearest_atoms_Å": {"O": [1.97, 1.98, 1.98, 2.02, 2.05]}, "guest_off_its_site_Å": 0.01, "largest_move_of_a_host_atom_Å": 0.09, "the_cell's_moment_μB": 0, "highest_filled_orbital": {"eV": 0.01, "percent_on_the_guest": 0}, "lowest_empty_orbital": {"eV": 2.89, "percent_on_the_guest": 0}}}}, "HSE06": {"moments_and_shares": "Hirshfeld's and Voronoi's, in our DFT code", "nearest_atoms_of_the_replaced_atom_Å": {"O": [1.91, 1.91, 1.91, 1.95, 1.97]}, "by_charge": {"+1": {"nearest_atoms_Å": {"O": [1.89, 1.95, 1.95, 1.96, 2.05]}, "guest_off_its_site_Å": 0.33, "largest_move_of_a_host_atom_Å": 1.1, "the_cell's_moment_μB": 0, "highest_filled_orbital": {"eV": -0.13, "percent_on_the_guest": 0}, "lowest_empty_orbital": {"eV": 4.05, "percent_on_the_guest": 1}}, "0": {"nearest_atoms_Å": {"O": [1.9, 1.95, 1.95, 1.96, 2.57]}, "guest_off_its_site_Å": 0.24, "largest_move_of_a_host_atom_Å": 0.36, "the_cell's_moment_μB": 1, "moment_on_the_guest_μB": 0.01, "highest_filled_orbital": {"eV": -0.13, "percent_on_the_guest": 0}, "lowest_empty_orbital": {"eV": 1.69, "percent_on_the_guest": 2}}, "-1": {"nearest_atoms_Å": {"O": [1.99, 1.99, 1.99, 2.03, 2.06]}, "guest_off_its_site_Å": 0.01, "largest_move_of_a_host_atom_Å": 0.1, "the_cell's_moment_μB": 0, "highest_filled_orbital": {"eV": 0.02, "percent_on_the_guest": 0}, "lowest_empty_orbital": {"eV": 4.2, "percent_on_the_guest": 1}}}}, "DD-RSH-CAM": {"moments_and_shares": "Hirshfeld's and Voronoi's, in our DFT code", "nearest_atoms_of_the_replaced_atom_Å": {"O": [1.91, 1.91, 1.91, 1.95, 1.96]}, "by_charge": {"+1": {"nearest_atoms_Å": {"O": [1.88, 1.93, 1.95, 1.95, 2.06]}, "guest_off_its_site_Å": 0.33, "largest_move_of_a_host_atom_Å": 1.14, "the_cell's_moment_μB": 0, "highest_filled_orbital": {"eV": -0.06, "percent_on_the_guest": 0}, "lowest_empty_orbital": {"eV": 5.51, "percent_on_the_guest": 1}}, "0": {"nearest_atoms_Å": {"O": [1.89, 1.96, 1.96, 1.96, 2.58]}, "guest_off_its_site_Å": 0.25, "largest_move_of_a_host_atom_Å": 0.37, "the_cell's_moment_μB": 1, "moment_on_the_guest_μB": 0.01, "highest_filled_orbital": {"eV": -0.06, "percent_on_the_guest": 0}, "lowest_empty_orbital": {"eV": 4.03, "percent_on_the_guest": 3}}, "-1": {"nearest_atoms_Å": {"O": [1.99, 1.99, 1.99, 2.03, 2.05]}, "guest_off_its_site_Å": 0.01, "largest_move_of_a_host_atom_Å": 0.1, "the_cell's_moment_μB": 0, "highest_filled_orbital": {"eV": 0.12, "percent_on_the_guest": 0}, "lowest_empty_orbital": {"eV": 5.68, "percent_on_the_guest": 1}}}}}, "structure": {"host": {"relaxed_in": "r²SCAN", "relaxed_by": "our DFT code", "cell": {"a": 3.311, "c": 25.765}, "sites": [["Zn", "3a", 0, 0, 0], ["In", "3a", 0, 0, 0.2157], ["Ga", "3a", 0, 0, 0.4317], ["O", "3a", 0, 0, 0.0977], ["O", "3a", 0, 0, 0.3553], ["O", "3a", 0, 0, 0.5074], ["O", "3a", 0, 0, 0.9235]], "starting_structure": "a calculated one from the Materials Project"}, "defect_in_r²SCAN": {"supercell_vectors_Å": [[-4.966, -8.601, 0.0], [4.966, -8.601, 0.0], [-1.655, -4.779, 8.588]], "the_16_nearest_atoms_from_the_guest_by_charge_Å": {"0": [["O", -1.71, 0.95, -0.07], ["O", 1.71, 0.96, -0.06], ["O", 0.01, -0.06, 1.99], ["O", -0.01, -2.0, -0.25], ["O", 0.0, -0.03, -2.1], ["Zn", -0.01, -1.94, -2.39], ["Zn", 1.67, 0.93, -2.51], ["Zn", -1.69, 0.93, -2.51], ["Ga", 1.66, 2.82, 0.01], ["Ga", -1.67, 2.82, -0.01], ["Ga", 3.31, -0.01, 0.0], ["Ga", -3.31, -0.02, -0.01], ["Ga", 1.68, -2.92, -0.02], ["Ga", -1.68, -2.92, -0.01], ["In", -1.65, 0.91, 2.99], ["In", 1.63, 0.92, 3.04]], "-1": [["O", -1.71, 0.99, -0.01], ["O", 1.71, 0.99, -0.03], ["O", 0.0, -1.98, -0.02], ["O", 0.0, 0.0, 2.02], ["O", 0.0, 0.0, -2.05], ["Zn", 1.64, 0.95, -2.49], ["Zn", 0.0, -1.9, -2.5], ["Zn", -1.65, 0.95, -2.5], ["Ga", -1.67, 2.85, 0.01], ["Ga", 3.3, 0.01, 0.0], ["Ga", 1.64, -2.87, 0.0], ["Ga", -3.31, 0.01, 0.01], ["Ga", 1.66, 2.86, 0.01], ["Ga", -1.64, -2.87, 0.01], ["In", -1.65, 0.95, 3.01], ["In", 0.0, -1.9, 3.01]]}}}, "notes": {"on all the methods": ["Charges from +1 to −1 were calculated, in a supercell of 63 atoms whose images lie 9.9 Å apart. There, at one mean-value k-point, away from Γ, VASP relaxed 34 defect structures with PBEsol, and then, with r²SCAN, the best at each charge that the defect held. A relaxation stops, often at its first step in the second functional, once it is predicted to gain under 4 meV more in the first or 8 meV in the second (16 after its first step), and that gain is counted. One that runs out of steps may have up to 50 meV left. The size correction (after Kumagai and Oba) uses a static permittivity of 9.4 to 13.0 by axis. Of the structures in PBEsol, 16 began from random distortions, at charges of +1 and −1, and ten of these came to no usable end. Where PBEsol left other forms near the best there, the lowest few were relaxed in r²SCAN too. Last, two in PBEsol began from the best structure of a nearby charge. That stage, with its finds carried to nearby charges, lowered the first supercell's own state by 0.13 eV at +1.", "Only the nearest neighbours are listed, so longer bonds may be left out.", "Every value leaves out spin–orbit coupling, which in r²SCAN narrows the host's gap by 0.02 eV (1%).", "The host was relaxed with its symmetry kept. On a coarser k-mesh that both codes took, VASP's gap with the supercell's PAW files differs from our DFT code's in HSE06 by −0.051 eV (−1.7%), and in DD-RSH-CAM by −0.065 eV (−1.5%). The conduction-band bottom is set by our DFT code's gap, so depths below it from VASP's cells would change by as much against VASP's own.", "DD-RSH-CAM's share of exact exchange comes from the electronic permittivity in r²SCAN, and wasn't made self-consistent. Fitted to the screening in the random-phase approximation on r²SCAN's bands, its inverse range is 1.45 Å⁻¹.", "The search can still miss a lower structure. In 91 settled defects of a random sample, twelve further random starting structures at each charge that they held lowered the least energy at some Fermi level by over 0.1 eV in 11, in r²SCAN's first supercell. The median of those falls was 0.4 eV (17% of the gap), and the largest 1.9 eV. Counting unstable charges too, 27 of 424 states fell by over 0.1 eV. This record's values include no such further random structures.", "At a charge of +1, the stage with random starts replaced the search's earlier state, for a gain of under 0.5 eV. That earlier state didn't go on to any larger supercell or hybrid, where it could be the lower. ", "To scale any error here, 0.1 eV is 3.3% of this crystal's gap in HSE06. The tests and other runs of ours that the methods' notes cite mostly used earlier builds of the programs."], "on r²SCAN": ["Aligned by the mean electrostatic potential, HSE06's valence-band top lies 0.96 eV below r²SCAN's, and its conduction-band bottom 0.32 eV above r²SCAN's, whose gap is 1.76 eV with the supercell's settings. Unless it is said below, a deep level stays put while those edges move, so its depth changes by that edge's shift.", "With r²SCAN, VASP also relaxed the states that are stable or nearly so in a larger supercell, of 175 atoms whose images lie 12.8 Å apart, and corrected them likewise. That changed their energies by −0.04 eV at +1, +0.03 eV at 0 with the hole trapped and 0.00 eV at −1. The results include those changes, while the structures and the relaxation that follows a capture are the first cell's. Any other charge takes the change of the nearest one that was repeated without a trapped carrier. Counting from the valence-band top, the first cell alone gave (0/−1) at 0.87 eV.", "At the level (0/−1) the hole is localised on and around one Zn (one with 4 O neighbours). Its energy is taken from the orbital that it empties, in the distorted cell with that orbital filled, since r²SCAN would spread it out, and moves with the valence-band top from r²SCAN to HSE06. It isn't known whether the defect can turn positive, since no starting structure put a second hole into the first one's distortion.", "At a charge of −1, it has 5 O at 1.97 to 2.05 Å, where Ga had 5 O at 1.91 to 1.97 Å. At a charge of 0 the defect has the localised hole. 26% of its orbital is on one Zn, with 46% in all on three O nearby. The Zn's 4 bonds to O, of 1.95 to 2.00 Å, shorten by 0.01 Å.", "At a charge of +1 it or the atoms near it can rearrange, but the best such structure that was found misses being stable by 0.05 eV where it comes nearest: it has 5 O at 1.89 to 2.01 Å, where Ga had 5 O at 1.91 to 1.97 Å, and lies 0.3 Å off the site, and one O atom has moved 1.0 Å off its site, and two O have formed a bond of 1.54 Å.", "These energies put the crystal 22 meV per atom above its competing phases of other formulas, which is within the functional's error, so it is taken as level with them, which narrows the chemical potentials' range or fixes them.", "The following capture's numbers are only for information, and aren't settled, since the carrier is loosely trapped, and in an earlier test in GaN such a one's emission came out 0.8 eV too low, or 23% of its gap. At a charge of 0 the defect can capture an electron from the conduction-band bottom, which frees 2.19 eV. The atoms then move, by 2.2 amu^½ Å in mass-weighted distance, and give 0.67 eV to phonons, so the emission peaks at 1.52 eV. Of that relaxation, 0.29 eV is the correction for the cell's size, mostly for the ions' polarisation beyond it. The motion and its forces are only those within the cell. By the forces that set off that motion, the phonons' mean energy is 57 meV, and so the Huang–Rhys factor is 12. That makes the band 0.46 eV wide at half its height in the cold, and 0.51 eV at 300 K. The two states' parabolas cross 0.87 eV up, which is the classical barrier to capture without light. Any error in HSE06's gap passes into these energies.", "By this method a hole also traps itself in the perfect crystal, by perhaps 0.25 eV, so no more than the rest of its depth binds it to the defect.", "O₂ is taken as no richer than at 1000 K and 1 bar, and all else is at 0 K. With the Fermi level less than 0.70 eV below the conduction-band bottom its energy is below zero, so it would form until it had pushed the Fermi level back.", "In GaN, two holes that spread as far over their neighbours as this one still came out about 0.2 eV too deep, or 6% of its gap, in the larger supercell. HSE06 often makes so wide a gap too narrow, by a few tenths of an eV or, in the widest, by over 2 eV, so levels may lie further from one edge or both than is given, and one just inside the true gap may be missed. The edges' error also passes into the formation energies of charged states, and of those with a shallow or localised carrier.", "The chemical potentials rest on energies at 0 K in r²SCAN, by our DFT code, of the elements, the host and any competing phases, each relaxed within its symmetry and searched for lower magnetic states in small cells. Those phases were picked from lists of known and predicted crystals by earlier calculations and learned potentials' estimates, so one may have been missed. Unmeasured cells that seem to be only the host with a little of the guest weren't counted."], "on HSE06": ["Our DFT code then relaxed the perfect cell and four of the defect's structures in HSE06, on the same lattice. The perfect cell's atoms moved by up to 0.01 Å, which gained 0.02 eV, and the defect's structures were given the same moves beforehand. The valence-band top and the gap of 3.06 eV are HSE06's by our DFT code for the crystal's own cell, whose atoms were relaxed likewise, but on a k-mesh and with its symmetry kept. That widened the gap by 0.03 eV.", "At each structure's end our DFT code searched for a lower electronic state, with the net spin free. The atoms were held in that search, so it can miss a state that is lower only once they have moved. For the states that count it found none more than 0.03 eV lower.", "With r²SCAN, VASP also relaxed the states that are stable or nearly so in a larger supercell, of 175 atoms whose images lie 12.8 Å apart, and corrected them likewise. That changed their energies by −0.04 eV at +1, +0.03 eV at 0 and 0.00 eV at −1. HSE06 wasn't run in that cell, and its energies at those charges are given the same changes. Any other charge takes the change of the nearest one that was repeated without a trapped carrier. Where its own hole is spread and not trapped, that state takes the change of the one without it.", "As the Fermi level rises through the gap, the defect's charge goes from +1 to 0, then −1. (+1/0) lies 0.44 eV above the valence-band top and 2.62 eV below the conduction-band bottom. (0/−1) lies 0.59 eV above the valence-band top and 2.47 eV below the conduction-band bottom.", "Counting from the valence-band top, the study from r²SCAN's energies, in HSE06's gap of 3.03 eV on r²SCAN's structure, has (0/−1) at 0.84 eV. That study's energy at a charge of 0 isn't plain r²SCAN's, whose self-interaction tends to spread a carrier. The trapped hole's energy is taken from its orbital, as calculated in the same structure without that carrier.", "At a charge of −1, it has 5 O at 1.99 to 2.06 Å, where Ga had 5 O at 1.91 to 1.97 Å. At a charge of 0, with one unpaired electron and 81% of the atoms' spin on one O, it has 4 O at 1.90 to 1.96 Å, where Ga had 5 O at 1.91 to 1.97 Å (of which 1 O is now 2.57 Å away). At a charge of +1, it has 5 O at 1.89 to 2.05 Å, where Ga had 5 O at 1.91 to 1.97 Å, and lies 0.3 Å off the site, and one O atom has moved 1.1 Å off its site, and two O have formed a bond of 1.48 Å.", "The defect's own relaxation in HSE06 gained 0.07 eV at +1, 0.24 eV at 0 and 0.02 eV at −1. With self-interaction taken out, the study in r²SCAN traps a hole 0.84 eV from the valence-band top, at a charge of 0. Methods can differ by half an eV or more on such a carrier, even on one structure.", "At a charge of 0 the defect can capture an electron from the conduction-band bottom, which frees 2.47 eV. The atoms then move, by 3.4 amu^½ Å in mass-weighted distance, and give 1.44 eV to phonons, so the emission peaks at 1.03 eV. Of that relaxation, 0.33 eV is the correction for the cell's size, mostly for the ions' polarisation beyond it. The motion and its forces are only those within the cell. By the forces that set off that motion, the phonons' mean energy is 42 meV, and so the Huang–Rhys factor is 34. That makes the band 0.58 eV wide at half its height in the cold, and 0.71 eV at 300 K. The two states' parabolas cross 0.19 eV up, which is the classical barrier to capture without light. Any error in HSE06's gap passes into these energies. Stiff modes rule the phonons' mean energy, so the Huang–Rhys factor is a lower bound. This hybrid's light, as it's calculated here, wasn't checked against measurement.", "No starting structure put a second hole into the first one's distortion, so a state with two may lie lower than any here, which would deepen its level or add one.", "The charge 0 is stable by only 0.07 eV, which is within this method's error, so it may not be stable at all. In the study in r²SCAN, the last hole at a charge of +1 is bound hardly more deeply, if at all, than one that traps itself in the perfect crystal, which gains perhaps 0.25 eV with its self-interaction avoided. So it may belong or pass to the host, and that charge may not be stable. HSE06 often makes so wide a gap too narrow, by a few tenths of an eV or, in the widest, by over 2 eV, so levels may lie further from one edge or both than is given, and one just inside the true gap may be missed.", "The search can miss holes that are trapped on separate anions, and the hybrid was given a further start for them only where its notes say so, on one choice of atoms. So a state with several holes may lie lower than any here, by some tenths of an eV or more, which would move or add levels on the valence band's side.", "This Mg has no valence electron left to give once the defect's charge is −1, so at +1 the further holes are on the host's atoms."], "on DD-RSH-CAM": ["Our DFT code then relaxed the perfect cell and five of the defect's structures in DD-RSH-CAM, on the same lattice. The perfect cell's atoms moved by up to 0.02 Å, which gained 0.06 eV, and the defect's structures were given the same moves beforehand. The valence-band top and the gap of 4.49 eV are DD-RSH-CAM's by our DFT code for the crystal's own cell, whose atoms were relaxed likewise, but on a k-mesh and with its symmetry kept. That widened the gap by 0.06 eV. DD-RSH-CAM's share of exact exchange falls from 100% at short range to 24% at long range, which is the inverse of the crystal's electronic permittivity, and is half way between at 0.3 Å.", "At each structure's end our DFT code searched for a lower electronic state, with the net spin free. The atoms were held in that search, so it can miss a state that is lower only once they have moved. For the states that count it found none more than 0.03 eV lower.", "At a charge of +1 the defect was also relaxed from this hybrid's state at a charge of 0, with a further hole put on another O nearby, which gave no clearly lower state with that hole trapped.", "With r²SCAN, VASP also relaxed the states that are stable or nearly so in a larger supercell, of 175 atoms whose images lie 12.8 Å apart, and corrected them likewise. That changed their energies by −0.04 eV at +1, +0.03 eV at 0 and 0.00 eV at −1. DD-RSH-CAM wasn't run in that cell, and its energies at those charges are given the same changes. Any other charge takes the change of the nearest one that was repeated without a trapped carrier. Where its own hole is spread and not trapped, that state takes the change of the one without it.", "As the Fermi level rises through the gap, the defect's charge goes from +1 to 0, then −1. (+1/0) lies 1.33 eV above the valence-band top and 3.16 eV below the conduction-band bottom. (0/−1) lies 1.94 eV above the valence-band top and 2.54 eV below the conduction-band bottom.", "Counting from the valence-band top, the study from r²SCAN's energies, in HSE06's gap of 3.0 eV, has (0/−1) at 0.84 eV. That puts (0/−1) 2.19 eV below HSE06's conduction-band bottom. That study's energy at a charge of 0 isn't plain r²SCAN's, whose self-interaction tends to spread a carrier. The trapped hole's energy is taken from its orbital, as calculated in the same structure without that carrier.", "At a charge of −1, it has 5 O at 1.99 to 2.05 Å, where Ga had 5 O at 1.91 to 1.96 Å. At a charge of 0, with one unpaired electron and 87% of the atoms' spin on one O, it has 4 O at 1.89 to 1.96 Å, where Ga had 5 O at 1.91 to 1.96 Å (of which 1 O is now 2.58 Å away). At a charge of +1, it has 5 O at 1.88 to 2.06 Å, where Ga had 5 O at 1.91 to 1.96 Å, and lies 0.3 Å off the site, and one O atom has moved 1.1 Å off its site, and two O have formed a bond of 1.45 Å.", "The defect's own relaxation in DD-RSH-CAM gained 0.13 eV at +1, 0.84 eV at 0 and 0.02 eV at −1. With self-interaction taken out, the study in r²SCAN traps a hole 0.84 eV from the valence-band top, at a charge of 0. Methods can differ by half an eV or more on such a carrier, even on one structure.", "At a charge of 0 the defect can capture an electron from the conduction-band bottom, which frees 2.54 eV. The atoms then move, by 3.4 amu^½ Å in mass-weighted distance, and give 1.53 eV to phonons, so the emission peaks at 1.02 eV. Of that relaxation, 0.34 eV is the correction for the cell's size, mostly for the ions' polarisation beyond it. The motion and its forces are only those within the cell. By the forces that set off that motion, the phonons' mean energy is 43 meV, and so the Huang–Rhys factor is 36. That makes the band 0.60 eV wide at half its height in the cold, and 0.73 eV at 300 K. The two states' parabolas cross 0.17 eV up, which is the classical barrier to capture without light. Any error in DD-RSH-CAM's gap passes into these energies. Stiff modes rule the phonons' mean energy, so the Huang–Rhys factor is a lower bound. This hybrid's light, as it's calculated here, wasn't checked against measurement.", "In the study in r²SCAN, the last hole at a charge of +1 is bound hardly more deeply, if at all, than one that traps itself in the perfect crystal, which gains perhaps 0.25 eV with its self-interaction avoided. So it may belong or pass to the host, and that charge may not be stable. In our tests on oxides of Zn, Cd or main-group metals, DD-RSH-CAM's gap was usually wider than the measured one, in nine of them by 0.7 eV on average. So this gap may be too wide, and levels may lie nearer one edge or both than is given.", "The search can miss holes that are trapped on separate anions, and the hybrid was given a further start for them only where its notes say so, on one choice of atoms. So a state with several holes may lie lower than any here, by some tenths of an eV or more, which would move or add levels on the valence band's side.", "This Mg has no valence electron left to give once the defect's charge is −1, so at +1 the further holes are on the host's atoms."]}, "run_times": ["HSE06 single point, with a search for lower states, in our DFT code (63 atoms): 171 s on 8 vCPUs (AMD EPYC).", "HSE06 relaxation, with a search for lower states, in our DFT code (63 atoms): 124 s on 8 vCPUs (AMD EPYC).", "HSE06 band edges of the host in our DFT code (7 atoms): 11 s on 16 vCPUs (AMD EPYC).", "HSE06 relaxation of the host's own cell in our DFT code (7 atoms): 36 s on 8 vCPUs (AMD EPYC).", "HSE06 band edges of the host in our DFT code (7 atoms): 19 s on 8 vCPUs (AMD EPYC).", "HSE06 relaxation, with a search for lower states, in our DFT code, 3 runs (63 atoms): 15 to 39 s each on one H100.", "HSE06 relaxation, with a search for lower states, in our DFT code (63 atoms): 29 s on one H200.", "DD-RSH-CAM single point, with a search for lower states, in our DFT code (63 atoms): 296 s on 8 vCPUs (AMD EPYC).", "DD-RSH-CAM relaxation, with a search for lower states, in our DFT code, 2 runs (63 atoms): 214 to 9,901 s each on 8 vCPUs (AMD EPYC, Intel Xeon).", "DD-RSH-CAM band edges of the host in our DFT code (7 atoms): 19 s on 16 vCPUs (AMD EPYC).", "DD-RSH-CAM relaxation of the host's own cell in our DFT code (7 atoms): 60 s on 8 vCPUs (AMD EPYC).", "DD-RSH-CAM band edges of the host in our DFT code (7 atoms): 63 s on 8 vCPUs (Intel Xeon).", "DD-RSH-CAM relaxation, with a search for lower states, in our DFT code, 3 runs (63 atoms): 23 to 47 s each on one H100.", "DD-RSH-CAM relaxation, with a search for lower states, in our DFT code (63 atoms): 25 s on one H200.", "HSE06 single point, with a search for lower states, in our DFT code (63 atoms): 16 s on one H100.", "DD-RSH-CAM single point, with a search for lower states, in our DFT code (63 atoms): 13 s on one H200.", "HSE06 single point of a reference in our DFT code, 2 runs (2 to 4 atoms): 24 to 37 s each on 8 vCPUs (AMD EPYC).", "r²SCAN single point, with a search for lower states, in our DFT code, 3 runs (63 atoms): 30 to 32 s each on 8 vCPUs (AMD EPYC).", "r²SCAN single point of a reference in our DFT code, 2 runs (2 to 4 atoms): 4 s each on 8 vCPUs (AMD EPYC)."]}